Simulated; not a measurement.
{"material": "amorphous B₆₂Ge₂₀Ti₁₈ oxide", "family": "silicate glasses and oxynitrides", "design": {"base": "B", "second": "Ge", "second_percent": 20, "third": "Ti", "third_percent": 18, "fourth": null, "fourth_percent": 0, "nitrogen": 0}, "nominal_atomic_percent": {"B": 23.05, "Ge": 7.43, "O": 62.83, "Ti": 6.69}, "method": "One cell of this glass, which learned potentials quenched from the melt and DFT then relaxed. One cell's values scatter about the glass's. Springs kept the hot anions from pairing. So fast a quench leaves more disorder than a real glass has, and the composition may really crystallise or unmix. VASP then calculated the cells in r²SCAN+rVV10 at one k-point, without spin. A cell counts as relaxed if no force is over 0.15 eV/Å. A learned potential proposes how the ions follow a strain or a field, and directions in which it slides are pinned. That can leave one cell's modulus a fifth too high. The moduli are Voigt's averages, an upper bound. Neighbours are counted within 1.32 times the cation's usual distance to its three nearest anions, and their means are over the cations. The mean bond length averages each kind of bond's median. The formation energy is from the elements' crystals and molecules, whose runs had their own cutoff and k-meshes, with no correction. The electrons' responses are plain r²SCAN's. The spectrum is of independent electrons on a finer mesh, with the empty bands raised by HSE06's shift. Tauc's line is fitted where α is 30,000 to 200,000 per cm, and no gap is given where it ends well below the cells' lowest transitions. The index is at 633 nm, from ε∞ in a finite field, with that spectrum's dispersion.", "check_against_measurements": {"summary": "Against measurements on dense films and bulk glasses of oxides and oxynitrides, this method's mean error, and its root-mean-square error in a change, were: density 1% low and 5% (45 cases); Young's modulus 18% low and 21% (29 cases); index 1% high and 3% (34 cases); dielectric constant κ 3% low and 37% (76 cases); Tauc gap 13% low and 23% (31 cases, and 1 with no value). Over amorphous materials of all sorts, they were 1% high and 2% for 50 bond lengths, and 1% high and 13% for 53 coordination numbers. No formation energy or thermal conductivity was compared.", "properties": {"density": {"bar": "met", "least_change_taken_as_resolved": "12%"}, "Young's modulus": {"bar": "missed, with an error in a change of 21% (23% among films), against a bar of 11% and 64% for predicting no change", "least_change_taken_as_resolved": "26%"}, "refractive index": {"bar": "missed, with an error in a change of 4.1% among films, against a bar of 3.5% and 19% for predicting no change", "least_change_taken_as_resolved": "7%"}, "dielectric constant κ": {"bar": "missed, with an error in a change of 37% (45% among films), against a bar of 15% and 90% for predicting no change", "least_change_taken_as_resolved": "57%"}, "Tauc gap": {"bar": "missed, with an error in a change of 23%, against a bar of 9% and 39% for predicting no change", "least_change_taken_as_resolved": "26%"}, "mean bond length": {"bar": "missed, with an error in a change of 2.7% among films, against a bar of 2% and 22% for predicting no change", "least_change_taken_as_resolved": "4%"}, "mean coordination number": {"bar": "missed, with an error in a change of 13% (15% among films), against a bar of 10% and 69% for predicting no change", "least_change_taken_as_resolved": "17%"}}}, "atoms_in_the_cell": {"B": 22, "Ge": 8, "O": 61, "Ti": 6}, "density_g_per_cm3": 2.742, "youngs_modulus_gpa": 44.868, "mean_coordination": 3.583, "mean_bond_length_angstrom": 1.573, "formation_energy_ev_per_atom": -2.444, "bulk_modulus_gpa": 29.696, "shear_modulus_gpa": 17.973, "failures": [], "structure_from_the_learned_potential": {"cubic_cell_side_angstrom": 10.791, "positions_angstrom": {"B": [[0.846, 0.485, 3.132], [4.636, 7.503, 5.253], [3.514, 5.905, 9.034], [7.79, 0.915, 5.136], [6.179, 0.977, 3.241], [7.235, 6.847, 4.757], [2.472, 1.035, 8.321], [10.615, 4.772, 2.831], [8.957, 1.806, 9.996], [6.05, 10.137, 7.492], [1.981, 4.223, 3.163], [2.31, 9.706, 9.422], [10.707, 1.418, 1.091], [8.181, 5.322, 2.904], [6.862, 10.085, 1.539], [7.514, 2.784, 6.679], [10.426, 5.813, 8.566], [2.145, 2.647, 1.224], [4.334, 9.894, 5.854], [5.977, 5.347, 8.839], [0.738, 7.793, 5.057], [4.352, 2.501, 0.121]], "Ge": [[6.428, 1.819, 9.091], [2.138, 2.8, 6.281], [10.121, 10.208, 5.402], [10.682, 1.45, 7.741], [2.761, 6.074, 6.506], [2.54, 6.982, 3.222], [8.14, 5.393, 6.939], [3.403, 1.076, 3.959]], "O": [[8.583, 8.811, 9.692], [10.426, 8.502, 5.451], [10.295, 10.657, 7.088], [8.527, 10.61, 4.78], [0.668, 3.964, 3.545], [2.471, 7.063, 1.512], [7.66, 4.593, 1.899], [2.606, 5.307, 3.739], [4.038, 7.658, 3.858], [6.603, 10.195, 0.228], [7.057, 8.862, 2.176], [0.43, 5.308, 9.558], [7.876, 3.917, 6.021], [0.276, 5.299, 1.655], [5.619, 7.741, 10.121], [6.366, 8.865, 7.737], [6.75, 5.865, 7.855], [3.001, 8.812, 10.168], [9.335, 2.004, 8.693], [10.411, 7.154, 8.288], [6.637, 2.884, 7.723], [4.843, 1.175, 3.0], [4.325, 6.226, 5.766], [4.847, 2.04, 9.725], [4.628, 5.214, 8.637], [9.722, 1.266, 0.176], [7.649, 2.089, 10.304], [9.42, 5.117, 3.388], [2.594, 3.57, 2.139], [1.259, 1.453, 8.822], [9.574, 4.999, 7.854], [10.679, 0.558, 2.163], [6.558, 0.153, 8.528], [3.052, 2.146, 0.338], [6.104, 7.651, 4.784], [3.04, 10.667, 8.753], [0.58, 0.155, 4.424], [6.714, 1.378, 4.434], [1.378, 6.968, 5.923], [1.142, 7.888, 3.749], [5.077, 3.29, 0.964], [5.294, 10.656, 6.489], [0.817, 2.429, 0.991], [2.769, 6.625, 8.161], [8.069, 1.582, 6.294], [0.954, 9.656, 9.314], [4.565, 8.741, 1.693], [3.074, 1.719, 7.303], [6.967, 0.428, 2.303], [0.139, 7.58, 0.148], [2.26, 4.438, 6.743], [4.228, 8.566, 6.079], [3.131, 5.95, 10.347], [6.56, 4.949, 10.016], [8.141, 6.649, 5.724], [2.908, 2.582, 4.722], [3.455, 10.474, 4.991], [5.312, 6.28, 1.588], [0.418, 2.413, 6.369], [7.367, 6.313, 3.475], [2.138, 0.787, 2.777]], "Ti": [[1.151, 6.126, 0.283], [5.702, 7.756, 2.685], [6.114, 4.751, 0.939], [10.354, 8.485, 9.493], [4.035, 7.693, 0.309], [6.796, 9.027, 9.584]]}}, "structure_relaxed_by_dft": {"cubic_cell_side_angstrom": 10.803, "positions_angstrom": {"B": [[0.848, 0.466, 3.135], [4.66, 7.528, 5.268], [3.534, 5.918, 9.029], [7.788, 0.941, 5.135], [6.168, 0.978, 3.238], [7.262, 6.865, 4.767], [2.458, 1.033, 8.322], [10.638, 4.789, 2.84], [8.946, 1.814, 10.022], [6.098, 10.173, 7.507], [1.996, 4.222, 3.192], [2.31, 9.704, 9.424], [10.703, 1.401, 1.101], [8.184, 5.327, 2.912], [6.852, 10.06, 1.523], [7.497, 2.811, 6.688], [10.461, 5.773, 8.58], [2.123, 2.658, 1.23], [4.36, 9.931, 5.874], [5.998, 5.371, 8.837], [0.744, 7.814, 5.063], [4.328, 2.497, 0.111]], "Ge": [[6.426, 1.834, 9.107], [2.116, 2.824, 6.291], [10.122, 10.232, 5.402], [10.669, 1.462, 7.755], [2.768, 6.095, 6.511], [2.56, 6.985, 3.231], [8.171, 5.409, 6.949], [3.395, 1.092, 3.973]], "O": [[8.589, 8.766, 9.749], [10.437, 8.525, 5.448], [10.284, 10.682, 7.091], [8.524, 10.637, 4.787], [0.674, 3.991, 3.572], [2.501, 7.035, 1.515], [7.645, 4.582, 1.92], [2.628, 5.311, 3.761], [4.062, 7.665, 3.861], [6.579, 10.191, 0.209], [7.079, 8.824, 2.141], [0.478, 5.28, 9.559], [7.86, 3.947, 6.026], [0.296, 5.307, 1.659], [5.614, 7.717, 10.109], [6.431, 8.898, 7.742], [6.804, 5.911, 7.885], [3.004, 8.826, 10.191], [9.319, 2.005, 8.71], [10.415, 7.124, 8.311], [6.627, 2.915, 7.744], [4.83, 1.19, 3.004], [4.343, 6.25, 5.785], [4.834, 2.021, 9.735], [4.653, 5.248, 8.606], [9.719, 1.265, 0.181], [7.64, 2.12, 10.332], [9.434, 5.142, 3.377], [2.586, 3.573, 2.149], [1.241, 1.444, 8.833], [9.602, 4.967, 7.857], [10.693, 0.517, 2.159], [6.609, 0.174, 8.543], [3.022, 2.157, 0.329], [6.131, 7.67, 4.79], [3.033, 10.673, 8.749], [0.582, 0.173, 4.442], [6.722, 1.41, 4.415], [1.378, 6.991, 5.939], [1.164, 7.904, 3.754], [5.057, 3.297, 0.951], [5.326, 10.691, 6.508], [0.793, 2.424, 1.028], [2.775, 6.648, 8.17], [8.051, 1.608, 6.298], [0.951, 9.635, 9.296], [4.585, 8.739, 1.695], [3.055, 1.735, 7.307], [6.933, 0.374, 2.314], [0.186, 7.558, 0.115], [2.254, 4.462, 6.763], [4.257, 8.597, 6.087], [3.158, 5.949, 10.349], [6.552, 4.952, 10.027], [8.177, 6.663, 5.728], [2.87, 2.606, 4.715], [3.466, 10.515, 5.022], [5.322, 6.28, 1.581], [0.389, 2.444, 6.387], [7.371, 6.322, 3.482], [2.145, 0.766, 2.783]], "Ti": [[1.189, 6.098, 0.28], [5.729, 7.74, 2.691], [6.113, 4.744, 0.938], [10.372, 8.463, 9.498], [4.045, 7.702, 0.311], [6.81, 9.002, 9.599]]}}, "run_times": ["melt and quench on the learned potential PET-MAD-S 1.6 (with VASP's single points, to correct its pressure), 6 runs (97 to 102 atoms): 6,825 to 7,503 s each on 4 vCPUs (AMD EPYC).", "r²SCAN+rVV10 relaxation in VASP, 6 runs (97 to 102 atoms): 687 to 2,793 s each on 16 vCPUs (AMD EPYC, Intel Xeon).", "r²SCAN response to a field in VASP, 4 runs (97 to 102 atoms): 1,069 to 2,284 s each on 16 vCPUs (AMD EPYC, Intel Xeon).", "r²SCAN response to a field in VASP (again, by damped steps, as the Born charges had missed their sum rule), 2 runs (97 to 102 atoms): 1,536 to 2,725 s each on 16 vCPUs (AMD EPYC, Intel Xeon).", "r²SCAN+rVV10 force constants in VASP, 4 runs (97 to 102 atoms): 619 to 2,112 s each on 16 vCPUs (AMD EPYC).", "r²SCAN+rVV10 elastic constants in VASP, 6 runs (97 to 102 atoms): 1,884 to 2,644 s each on 16 vCPUs (AMD EPYC, Intel Xeon).", "HSE06 levels in VASP, 4 runs (97 to 102 atoms): 136 to 232 s each on 16 vCPUs (AMD EPYC).", "r²SCAN optical spectrum in VASP, 4 runs (97 to 102 atoms): 328 to 817 s each on 16 vCPUs (AMD EPYC)."]}